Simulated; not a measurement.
{"formula": "NaFeAs", "space_group": "P4/nmm", "property": "phonon spectrum", "method": {"name": "harmonic phonons by finite displacements in r²SCAN", "program": "The DFT code for the forces and phonopy 4.13 for the interpolation, with our own scripts for the force constants and sums", "known_error": "In our tests of r²SCAN on magnetic insulators, mostly with a U, the highest optical frequency at Γ, without any longitudinal shift, was typically 1% from the measured one and at worst 35% (17 crystals), and the entropy, which lacks the spins' part, up to 22% too low (4)."}, "notes": ["The force constants are from frozen waves at 6 distinct wavevectors, on a superlattice that is at least 8 Å across.", "Its magnetic state has less symmetry than its space group, as has any distortion that comes with it, which can split modes, and where it makes two kinds of one named point, the softer is listed.", "The LO–TO splitting is from Born charges and ε∞ found by perturbation theory with PBEsol+U, on the crystal as relaxed in PBEsol+U, with a U of 3.5 eV on Fe, so the longitudinal modes and the highest frequency are less sure than the rest.", "On a superlattice under 10 Å across the displacements may be off by 5% or more, since it has few of the long waves on which they rest.", "The sums over the modes are given whether or not the crystal survives to each temperature, and leave out anharmonicity, thermal expansion and the spins' part.", "An instability between the calculated wavevectors could be missed, as could a weak one to a uniform strain.", "The Debye temperature is that of a Debye spectrum with the same mean frequency, and can lie far from the usual one, which rests on the sound waves.", "The dispersion's lines are in the reciprocal axes of the conventional cell, and run from Γ up to the wave that doubles the primitive cell. A point with * is interpolated, which is least sure for the lowest branches, and can make a real mode imaginary. At ζ = 0 the longitudinal modes have their shift for that direction. On a superlattice under 10 Å across, a low mode with * can be off by half or more, as one was in our test of HfVGe. The moments make some equivalent directions unlike. Each line is only one of those, and its indices don't say which.", "The remaining notes are on the crystal's structure and ground state.", "In square sheets of Fe in tetrahedra, r²SCAN gives moments that are too large, and often a gap. Real crystals with such sheets are mostly metals, with smaller moments or, as in FeSe and LiFeAs, no magnetic order.", "r²SCAN can choose the wrong magnetic order, or give one to a crystal that really has none."], "caution": "The crystal's structure or ground state is in some doubt; see the notes after the results.", "values": {"has_imaginary_modes": false, "highest_frequency_cm-1": 262, "optical_frequencies_at_gamma_cm-1": [87, 123, 143, 152, 157, 170, 176, 178, 187, 199, 212, 225, 227, 257, 258], "frequencies_at_zone_boundary_cm-1": {"Z": [38, 41, 72, 83, 111, 130, 143, 161, 163, 175, 187, 199, 214, 214, 225, 226, 257, 262], "R": [85, 85, 98, 98, 140, 140, 155, 155, 158, 158, 194, 194, 214, 214, 231, 231, 241, 241], "X": [92, 92, 99, 99, 147, 147, 155, 155, 156, 156, 181, 181, 217, 217, 232, 232, 241, 241], "A": [93, 106, 108, 127, 128, 132, 151, 164, 176, 180, 181, 190, 191, 196, 225, 236, 245, 249], "M": [103, 106, 118, 121, 126, 151, 152, 160, 161, 168, 169, 191, 196, 207, 222, 237, 242, 251]}, "dispersion_cm-1": {"(ζ, 0, 0)": {"ζ = 0": [0, 0, 0, 87, 123, 146, 152, 164, 170, 176, 178, 187, 199, 213, 227, 227, 257, 258], "ζ = 1/8*": [29, 30, 47, 92, 125, 145, 149, 159, 167, 174, 183, 186, 197, 217, 227, 230, 254, 256], "ζ = 1/4*": [56, 57, 85, 100, 133, 143, 146, 154, 162, 164, 183, 189, 201, 221, 226, 236, 247, 251], "ζ = 3/8*": [79, 80, 100, 104, 144, 146, 147, 155, 157, 159, 176, 189, 209, 222, 226, 239, 239, 245], "ζ = 1/2": [92, 92, 99, 99, 147, 147, 155, 155, 156, 156, 181, 181, 217, 217, 232, 232, 241, 241]}, "(ζ, ζ, 0)": {"ζ = 0": [0, 0, 0, 87, 123, 152, 152, 157, 170, 176, 178, 187, 199, 212, 227, 229, 257, 258], "ζ = 1/8*": [23, 39, 62, 95, 127, 143, 149, 156, 169, 175, 180, 184, 190, 221, 227, 235, 252, 252], "ζ = 1/4*": [53, 75, 103, 108, 138, 139, 149, 154, 164, 170, 175, 185, 185, 229, 232, 237, 241, 243], "ζ = 3/8*": [82, 104, 110, 118, 137, 152, 152, 153, 161, 165, 177, 185, 189, 218, 226, 236, 240, 249], "ζ = 1/2": [103, 106, 118, 121, 126, 151, 152, 160, 161, 168, 169, 191, 196, 207, 222, 237, 242, 251]}, "(0, 0, ζ)": {"ζ = 0": [0, 0, 0, 87, 123, 143, 152, 157, 176, 178, 187, 199, 203, 212, 225, 227, 257, 258], "ζ = 1/8*": [14, 15, 24, 86, 121, 140, 154, 158, 171, 178, 187, 199, 206, 213, 225, 227, 258, 258], "ζ = 1/4*": [26, 28, 47, 85, 117, 135, 158, 160, 160, 177, 187, 199, 210, 213, 225, 227, 257, 260], "ζ = 3/8*": [35, 37, 65, 84, 113, 131, 149, 161, 162, 176, 187, 199, 213, 214, 225, 226, 257, 262], "ζ = 1/2": [38, 41, 72, 83, 111, 130, 143, 161, 163, 175, 187, 199, 214, 214, 225, 226, 257, 262]}}, "density_of_states": {"bin_width_cm-1": 20, "percent_of_modes": [0, 1, 2, 4, 8, 7, 7, 17, 11, 13, 5, 15, 10, 0]}, "mean_frequency_cm-1": 167, "mean_frequency_by_element_cm-1": {"Na": 163, "Fe": 181, "As": 157}, "debye_temperature_of_the_mean_frequency_K": 321, "widest_gap_cm-1": 0, "zero_point_energy_meV_per_atom": 31.1, "vibrational_free_energy_meV_per_atom": {"50 K": 31, "100 K": 27, "200 K": 9, "298 K": -19, "600 K": -151, "1000 K": -385}, "vibrational_entropy_J_per_K_mol_atoms": {"50 K": 2.7, "100 K": 10.3, "200 K": 23.6, "298 K": 32.7, "600 K": 49.6, "1000 K": 62.2}, "isochoric_heat_capacity_J_per_K_mol_atoms": {"50 K": 6.3, "100 K": 15.7, "200 K": 21.9, "298 K": 23.5, "600 K": 24.6, "1000 K": 24.8}, "isochoric_specific_heat_at_298_K_J_per_g_K": 0.459, "mean_on_site_force_constant_N_per_m": {"Na": 37, "Fe": 121, "As": 126}, "rms_displacement_along_one_axis_at_298_K_Å": {"Na": 0.123, "Fe": 0.092, "As": 0.091}, "rms_displacement_along_one_axis_at_0_K_Å": {"Na": 0.069, "Fe": 0.045, "As": 0.042}, "rms_displacement_by_axis_at_298_K_Å": {"Na": {"c": 0.121, "perpendicular to c": 0.125}, "Fe": {"c": 0.095, "perpendicular to c": 0.091}, "As": {"c": 0.097, "perpendicular to c": 0.087}}}, "measured": ["Measured: highest zone-centre phonon 281 cm⁻¹ (single crystal, polarised Raman scattering)."], "structure": {"origin_choice": 2, "cell": {"a": 4.044, "c": 6.919}, "sites": [["Na", "2c", 0.25, 0.25, 0.3514], ["Fe", "2a", 0.75, 0.25, 0], ["As", "2c", 0.25, 0.25, 0.7939]], "relaxed_in": "r²SCAN", "starting_structure": "a calculated one from the Materials Project"}, "ground_state": {"method": "r²SCAN", "program": "dft", "energy_above_hull_meV_per_atom": 0, "magnetic_order": "antiferromagnetic"}, "notes_on_the_results": {"notes": ["The optical frequencies at Γ are without the shift of the longitudinal modes, which takes none above the highest.", "The zone's boundary is listed only where a wave doubles the cell. The softest mode there has 52% of its kinetic energy on As and 40% on Fe, and moves the atoms mostly perpendicular to c.", "The spectrum has no gap wider than 6 cm⁻¹.", "The forces are those of its calculated antiferromagnetic order at 0 K.", "The remaining notes are on the crystal's structure and ground state.", "Learned potentials relaxed some other structures of this formula and put them higher, and DFT didn't calculate them, so one may still be lower.", "In its magnetic order, a distortion strains the crystal by up to 1.6%, which is averaged out in the structure that is given."]}, "run_times": {"this_property": ["r²SCAN single point, 26 runs (spin-polarised): from 14 s (12 atoms, 256 k-points) to 68 s (24 atoms, 128 k-points) on 16 vCPUs (AMD EPYC), summing to 21 min.", "PBEsol+U single point, 3 runs (12 atoms, spin-polarised): from 9 s (48 k-points) to 18 s (160 k-points) on 4 vCPUs (AMD EPYC), summing to 42 s.", "PBEsol+U relaxation (12 atoms, 75 k-points, spin-polarised, 5 steps): 9 s on 16 vCPUs (AMD EPYC).", "PBEsol+U single point with band energies, 2 runs (12 atoms, 160 k-points, spin-polarised): 10 s (bands at 42 k-points) and 18 s (bands at 108 k-points) on 16 vCPUs (AMD EPYC).", "PBEsol+U single point with band energies, 2 runs (12 atoms, 160 k-points, spin-polarised): 15 s (bands at 6 k-points) and 23 s (bands at 36 k-points) on 4 vCPUs (AMD EPYC).", "PBEsol+U DFPT permittivity and Born charges with their ground state (12 atoms, 160 k-points, 640-point k-mesh for the field's response in a reduced basis, spin-polarised): 7.0 min on 16 vCPUs (AMD EPYC).", "phonopy, phonon spectrum and thermal properties from given force constants (6 atoms): 2 s on 4 vCPUs (Intel Xeon).", "phonopy, phonon density of states from given force constants (6 atoms): 1 s on 4 vCPUs (Intel Xeon).", "phonopy, phonon dispersion from given force constants (6 atoms): 2 s on 4 vCPUs (Intel Xeon).", "Together these used 7.6 vCPU-hours."]}}